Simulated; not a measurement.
{"formula": "Tl3AsSe3", "space_group": "R3m", "property": "relaxed structure and ground state", "method": {"name": "PBE+D3", "program": "dft", "in_general": "The crystal is relaxed with density functional theory in a plane-wave PAW code, using PBE+D3, with spin. That is PBE, a GGA functional, with the D3(BJ) correction for dispersion forces. DFT starts from a learned potential's guess (PET-MAD or PET-OMat) where that lies near the starting structure, and from the starting structure too where the guess goes far. A few collinear magnetic orders are tried wherever a moment survives, and the relaxation keeps the starting symmetry unless such an order lowers it. All this is at 0 K, for perfectly ordered crystals, without zero-point energy, spin–orbit coupling or a Hubbard U.", "caveats": ["Spin–orbit coupling, which is left out, may narrow or close this gap. In our tests on 202 insulators with thallium, pooled over methods from PBE and r²SCAN to hybrids and G₀W₀, it took 0.15 eV off the gap in the median, and up to 1.0."]}, "structure": {"cell": {"a": 9.873, "c": 7.11}, "sites": [["Tl", "9b", 0.1278, 0.8722, 0], ["As", "3a", 0, 0, 0.594], ["Se", "9b", 0.1269, 0.8731, 0.4435]], "relaxed_in": "PBE+D3", "starting_structure": "a calculated one from the Materials Project", "before_relaxation": {"space_group": "R3m", "cell": {"a": 10.11, "c": 7.133}, "sites": [["Tl", "9b", 0.1321, 0.8679, 0], ["As", "3a", 0, 0, 0.5914], ["Se", "9b", 0.1235, 0.8765, 0.4455]]}}, "values": {"volume_Å3_per_atom": 28.58, "density_g_per_cm3": 7.68, "formation_energy_eV_per_atom": -0.293, "band_gap_eV": 0.46, "least_direct_gap_eV": 0.46, "magnetic_order": "none"}, "notes_on_the_results": {"notes": ["Relaxed Tl₃AsSe₃: space group R3m, 7 atoms in the primitive cell, 28.58 Å³ per atom, 7.68 g/cm³", "Neighbours: Tl has 5 Se (1 at 3.15, 2 at 3.17 and 2 at 3.47 Å) and 6 Tl (2 at 3.79 and 4 at 3.88 Å) [1 more Se at 3.96 Å]. As has 3 Se at 2.42 Å [AsSe₃ trigonal pyramid]. Se has 1 As at 2.42 Å and 5 Tl (1 at 3.15, 2 at 3.17 and 2 at 3.47 Å). The shortest Tl–As distance is 3.62 Å.", "Formation energy: −0.293 eV per atom, from hcp Tl (space group P6_3/mmc), grey As (space group R-3m) and trigonal Se (space group P3_121).", "Magnetism: no moments survive from a start with parallel spins.", "Band gap (PBE+D3): 0.46 eV, direct, at the zone-boundary point k = (0, 1, 0.5). Spin–orbit coupling, which is left out, may narrow or close this gap. In our tests on 202 insulators with thallium, pooled over methods from PBE and r²SCAN to hybrids and G₀W₀, it took 0.15 eV off the gap in the median, and up to 1.0. Here k is in the reciprocal axes of the conventional cell."]}, "run_times": {"this_calculation": ["PBE+D3 single point (7 atoms, 54 k-points, spin-polarised): 18 s on 4 vCPUs (Intel Xeon).", "PBE+D3 relaxation, 2 runs (7 atoms): 33 s (6×6×6 k-mesh, 6 steps) and 69 s (100 k-points, 10 steps) on 4 vCPUs.", "PBE+D3 single point with band energies, 2 runs (7 atoms, 5×5×5 k-mesh): 5 s (bands at 17 k-points) and 14 s (bands at 103 k-points) on 4 vCPUs (AMD EPYC).", "s-dftd3, D3 dispersion energies at several volumes (7 atoms): 1 s on 4 vCPUs (AMD EPYC).", "Together these used 9.3 vCPU-minutes."]}}